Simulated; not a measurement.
{"formula": "Sr3Ta5O15", "space_group": "P4/mbm", "property": "electric field gradients and quadrupole couplings", "method": {"name": "r²SCAN", "program": "dft", "known_error": "In our tests on 74 crystals, 83 quadrupole couplings of various elements lay typically 10% from the measured ones, and within 25% four times in five, though small ones can be far off."}, "notes": ["The gradients are for atoms at rest. Vzz is the tensor's principal value of largest size. A coupling is the size of eQVzz/h, for the isotope's tabulated quadrupole moment Q (Stone, IAEA, INDC(NDS)-0833, 2021). A site's number counts its element's sites in the structure's order.", "Spin–orbit coupling is left out, which can move the gradients at and beside Ta. In our tests it moved some heavy elements' by next to nothing, and Bi's in Bi₂Se₃ by over half."], "caution": "Some of these results are doubtful; see the notes after them.", "values": {"sites": {"Sr1": {"Vzz_1e21_V_per_m2": -1.45, "asymmetry": 0.0, "isotope": "87Sr", "quadrupole_coupling_size_MHz": 10.7, "highest_NQR_line_MHz": 1.78}, "Sr2": {"Vzz_1e21_V_per_m2": 6.42, "asymmetry": 0.07, "isotope": "87Sr", "quadrupole_coupling_size_MHz": 47.4, "highest_NQR_line_MHz": 7.89}, "Ta1": {"Vzz_1e21_V_per_m2": 16.5, "asymmetry": 0.15, "isotope": "181Ta", "quadrupole_coupling_size_MHz": 1266, "highest_NQR_line_MHz": 271}, "Ta2": {"Vzz_1e21_V_per_m2": 15.3, "asymmetry": 0.55, "isotope": "181Ta", "quadrupole_coupling_size_MHz": 1172, "highest_NQR_line_MHz": 243}, "O1": {"Vzz_1e21_V_per_m2": -1.78, "asymmetry": 0.04, "Vzz_axis": "at right angles to c", "isotope": "17O", "quadrupole_coupling_size_MHz": 1.1, "highest_NQR_line_MHz": 0.331}, "O2": {"Vzz_1e21_V_per_m2": -2.39, "asymmetry": 0.03, "Vzz_axis": "along c", "isotope": "17O", "quadrupole_coupling_size_MHz": 1.48, "highest_NQR_line_MHz": 0.443}, "O3": {"Vzz_1e21_V_per_m2": -0.89, "asymmetry": 0.86, "Vzz_axis": "at right angles to c", "isotope": "17O", "quadrupole_coupling_size_MHz": 0.554, "highest_NQR_line_MHz": 0.15}, "O4": {"Vzz_1e21_V_per_m2": -0.98, "asymmetry": 0.95, "Vzz_axis": "along c", "isotope": "17O", "quadrupole_coupling_size_MHz": 0.605, "highest_NQR_line_MHz": 0.162}, "O5": {"Vzz_1e21_V_per_m2": 2.41, "asymmetry": 0.64, "Vzz_axis": "at right angles to c (towards a neighbouring Ta)", "isotope": "17O", "quadrupole_coupling_size_MHz": 1.49, "highest_NQR_line_MHz": 0.419}}}, "structure": {"cell": {"a": 12.464, "c": 3.946}, "sites": [["Sr", "2a", 0, 0, 0], ["Sr", "4g", 0.1641, 0.6641, 0], ["Ta", "2c", 0, 0.5, 0.5], ["Ta", "8j", 0.0808, 0.21, 0.5], ["O", "2d", 0, 0.5, 0], ["O", "4h", 0.2692, 0.7692, 0.5], ["O", "8i", 0.0832, 0.2055, 0], ["O", "8j", 0.008, 0.6588, 0.5], ["O", "8j", 0.0621, 0.8637, 0.5]], "relaxed_in": "r²SCAN", "starting_structure": "a calculated one from the Materials Project"}, "ground_state": {"method": "r²SCAN", "program": "dft", "energy_above_hull_meV_per_atom": 32, "magnetic_order": "none"}, "notes_on_the_results": {"notes": ["By Löwdin's projections, O1's p orbital along the axis of Vzz holds 1.69 electrons, and the two across it 1.64 each on average; O2's p orbital along the axis of Vzz holds 1.70 electrons, and the two across it 1.65 each on average; O5's p orbital along the axis of Vzz holds 1.61 electrons, and the two across it 1.68 each on average. These counts move charge from anions to cations, so they compare only between sites with like neighbours, and to about 0.03 electron. In our tests an imbalance of under 0.2 electron followed the gradient poorly.", "At Sr1, Sr2, Ta1 and Ta2, a coarser mesh of k-points may change the gradient by up to a quarter, or by 0.04 × 10²¹ V/m² where it is small.", "Where the asymmetry is near 1, Vzz's sign and axis say little.", "The remaining notes are on the crystal's structure and ground state.", "The ground state's Fermi level lies about 0.5 eV above a gap of about 3.1 eV, with 2 electrons between them for every 46 atoms. A functional without exact exchange, or a high symmetry, can spread out a carrier that the real crystal traps."]}, "run_times": {"this_property": ["r²SCAN single point with electric field gradients, 2 runs (46 atoms): 19 s (108 k-points) and 27 s (162 k-points) on 16 vCPUs (AMD EPYC).", "r²SCAN single point (46 atoms, 144 k-points): 53 s on 16 vCPUs (AMD EPYC).", "Together these used 26 vCPU-minutes."]}}